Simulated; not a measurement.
{"material": "WTeSe on PtSTe", "family": "stacked monolayers of transition-metal dichalcogenides", "design": {"first": "PtSTe", "second": "WTeSe"}, "what": "The band offsets of one monolayer on another. The barrier for an electron is the second sheet's conduction edge less the first's, and for a hole the first's valence edge less the second's. Where a sheet's two faces are of different elements, the one named last faces the other sheet. A polar sheet's free structure may be given either way up. No sheet's stability was tested. Structures are Cartesian, in Å.", "method": "Each free sheet is relaxed in r²SCAN+rVV10 within its structure type, after a rough relaxation in PBEsol. Its band edges against the vacuum are HSE06's, with r²SCAN's shift by spin–orbit coupling. A slightly strained common cell, relaxed in r²SCAN+rVV10, adds the dipole that joining makes. It stands for a twisted or incommensurate stack, on which the spacing and binding depend. The sheets' mixing of states and screening of each other are left out, as are excitons, and an alloy is one ordered cell. All is in VASP, without spin polarisation.", "check_against_measurements": {"summary": "Five measured barriers for electrons, all between dichalcogenides of Mo, W or Pt, were missed by 0.07 eV on average, and the difference between two that share a sheet by 0.13 eV, against 0.29 for predicting no change. Three are differences of excitons' energies that neglect their binding, so are probably too small (Baranowski 2017, Catanzaro 2023, Zhao 2024), one is converted from a valence offset (Li 2021, with Goryca 2019's gaps), and the only one from tunnelling spectra was missed by 0.26 eV (Zhang 2025). No polar sheet, no sheet of Zr, Hf or Pd, and no gap or binding energy was checked.", "properties": {"barrier for electrons": {"bar": "missed, with only five measured junctions and four independent changes, where it asks for six of each (their error in a change was 0.13 eV, against 0.29 for predicting none)", "least_change_taken_as_resolved": "0.3 eV"}}, "failed": {"barrier for holes": "an error in a change of 1.12 eV, against a bar of 0.35 and 1.07 for predicting no change, mostly through three doubtful measurements among nine"}}, "caution": "Some of these results are doubtful; see the notes after them.", "first": {"name": "PtSTe", "formula": "PtTeS", "structure_type": "octahedra, like CdI₂", "edges_against_the_facing_vacuum_eV": {"r2SCAN": {"valence": -4.989, "conduction": -3.911}, "HSE06": {"valence": -5.158, "conduction": -3.717}, "HSE06_with_spin_orbit_shift": {"valence": -4.976, "conduction": -3.746}}, "edges_in_this_cell's_zone": ["Γ", "K"], "gap_eV": 1.23, "least_direct_gap_eV": 1.786, "vacuum_rise_from_far_to_facing_side_eV": -1.621, "before_relaxing": {"symbols": ["S", "Pt", "Te"], "cell": [[3.4463, 0.0, 0.0], [-1.72315, 2.984583, 0.0], [0.0, 0.0, 17.243592]], "positions": [[-0.0, 1.989722, 7.0], [0.0, 0.0, 8.359818], [1.72315, 0.994861, 10.243592]]}, "relaxed": {"symbols": ["S", "Pt", "Te"], "cell": [[3.755893, 0.0, 0.0], [-1.877947, 3.252699, 0.0], [0.0, 0.0, 16.6527]], "positions": [[-0.0, 2.168466, 7.0], [-0.0, 0.0, 8.208981], [1.877947, 1.084233, 9.6527]]}}, "second": {"name": "WTeSe", "formula": "WTeSe", "structure_type": "trigonal prisms, like MoS₂", "edges_against_the_facing_vacuum_eV": {"r2SCAN": {"valence": -5.487, "conduction": -4.011}, "HSE06": {"valence": -5.675, "conduction": -3.876}, "HSE06_with_spin_orbit_shift": {"valence": -5.42, "conduction": -3.926}}, "edges_in_this_cell's_zone": ["K", "K"], "gap_eV": 1.493, "least_direct_gap_eV": 1.493, "vacuum_rise_from_far_to_facing_side_eV": 0.772, "before_relaxing": {"symbols": ["Se", "W", "Te"], "cell": [[3.3667, 0.0, 0.0], [-1.68335, 2.915648, 0.0], [0.0, 0.0, 17.626594]], "positions": [[-0.0, 1.943765, 7.0], [0.0, 0.0, 8.681272], [-0.0, 1.943765, 10.626594]]}, "relaxed": {"symbols": ["Se", "W", "Te"], "cell": [[3.420132, 0.0, 0.0], [-1.710066, 2.961921, 0.0], [0.0, 0.0, 17.471381]], "positions": [[-0.0, 1.974614, 7.0], [-0.0, 0.0, 8.614194], [-0.0, 1.974614, 10.471381]]}}, "alignment": "type II, with electrons in WTeSe and holes in PtSTe, 1.12 eV apart", "barriers_from_first_into_second_eV": {"electron": -0.108, "hole": 0.371}, "stack": {"principal_strains": [[0.0164, 0.0164], [-0.0156, -0.0156]], "spacing_A": 3.672, "rigid_binding_meV_per_A2": 16.08, "rise_of_second_sheet_by_the_dipole_eV": 0.073, "before_relaxing": {"symbols": ["S", "Pt", "Te", "S", "Pt", "Te", "S", "Pt", "Te", "S", "Pt", "Te", "S", "Pt", "Te", "S", "Pt", "Te", "S", "Pt", "Te", "Se", "W", "Te", "Se", "W", "Te", "Se", "W", "Te", "Se", "W", "Te", "Se", "W", "Te", "Se", "W", "Te", "Se", "W", "Te", "Se", "W", "Te", "Se", "W", "Te"], "cell": [[10.100071, 0.0, 0.0], [-5.050034, 8.746918, 0.0], [0.0, 0.0, 23.553081]], "positions": [[4.328602, 0.83304, 7.0], [6.492903, 1.24956, 8.208981], [5.050035, 2.91564, 9.6527], [3.607169, 4.581719, 7.0], [5.771469, 4.998239, 8.208981], [4.328602, 6.664319, 9.6527], [0.721434, 2.0826, 7.0], [2.885735, 2.499119, 8.208981], [1.442868, 4.1652, 9.6527], [2.885735, 8.330398, 7.0], [0.0, 0.0, 8.208981], [8.657203, 1.66608, 9.6527], [1e-06, 5.831279, 7.0], [2.164302, 6.247798, 8.208981], [0.721434, 7.913879, 9.6527], [7.214336, 3.332159, 7.0], [-0.721433, 3.748679, 8.208981], [-2.1643, 5.414759, 9.6527], [-3.607167, 7.080839, 7.0], [-1.442866, 7.497358, 8.208981], [2.164301, 0.416521, 9.6527], [-1.373345, 5.029399, 13.0817], [-3.05669, 6.001279, 14.695894], [-1.373345, 5.029399, 16.553081], [1.993346, 5.029399, 13.0817], [0.310001, 6.001279, 14.695894], [1.993346, 5.029399, 16.553081], [5.360036, 5.029399, 13.0817], [3.676691, 6.001279, 14.695894], [5.360036, 5.029399, 16.553081], [0.31, 2.11376, 13.0817], [-1.373345, 3.085639, 14.695894], [0.31, 2.11376, 16.553081], [3.67669, 2.11376, 13.0817], [1.993345, 3.085639, 14.695894], [3.67669, 2.11376, 16.553081], [7.043381, 2.11376, 13.0817], [5.360036, 3.085639, 14.695894], [7.043381, 2.11376, 16.553081], [-3.056689, 7.945038, 13.0817], [0.31, 0.17, 14.695894], [-3.056689, 7.945038, 16.553081], [0.310001, 7.945038, 13.0817], [3.67669, 0.17, 14.695894], [0.310001, 7.945038, 16.553081], [3.676691, 7.945038, 13.0817], [7.04338, 0.17, 14.695894], [3.676691, 7.945038, 16.553081]]}, "relaxed": {"symbols": ["S", "Pt", "Te", "S", "Pt", "Te", "S", "Pt", "Te", "S", "Pt", "Te", "S", "Pt", "Te", "S", "Pt", "Te", "S", "Pt", "Te", "Se", "W", "Te", "Se", "W", "Te", "Se", "W", "Te", "Se", "W", "Te", "Se", "W", "Te", "Se", "W", "Te", "Se", "W", "Te", "Se", "W", "Te", "Se", "W", "Te"], "cell": [[10.100071, 0.0, 0.0], [-5.050034, 8.746918, 0.0], [0.0, 0.0, 23.776559]], "positions": [[4.328142, 0.832504, 7.001034], [6.494747, 1.25219, 8.182517], [5.052237, 2.918047, 9.59028], [3.60694, 4.582601, 7.0], [5.769475, 4.998042, 8.18038], [4.33055, 6.65943, 9.589429], [0.722079, 2.083127, 7.002183], [2.887554, 2.498016, 8.182852], [1.442449, 4.161426, 9.585502], [2.885748, 8.33051, 7.001781], [-3.6e-05, -0.000211, 8.187245], [8.656462, 1.665456, 9.590487], [-4.7e-05, 5.830928, 7.001079], [2.165402, 6.247518, 8.182542], [0.725358, 7.914629, 9.578513], [7.215858, 3.331606, 7.000428], [-0.72063, 3.747841, 8.184599], [-2.171171, 5.415819, 9.583838], [-3.606782, 7.080279, 7.001335], [-1.444449, 7.496968, 8.183171], [2.166412, 0.421494, 9.58794], [-1.368743, 5.026381, 13.26442], [-3.056218, 5.998925, 14.893647], [-1.373487, 5.028536, 16.77559], [1.996688, 5.035196, 13.261941], [0.311282, 6.000882, 14.898159], [1.994489, 5.029537, 16.775308], [5.360959, 5.028066, 13.252614], [3.679354, 6.003316, 14.893156], [5.360125, 5.029187, 16.774022], [0.311418, 2.114407, 13.254529], [-1.37309, 3.083272, 14.892671], [0.310211, 2.113724, 16.773619], [3.673631, 2.113465, 13.255199], [1.993391, 3.086894, 14.892448], [3.67636, 2.11465, 16.774318], [7.039328, 2.113737, 13.254991], [5.358715, 3.085775, 14.891723], [7.042881, 2.114304, 16.774172], [-3.05714, 7.939023, 13.25969], [0.310039, 0.170434, 14.891623], [-3.057478, 7.944755, 16.774661], [0.304424, 7.945008, 13.270839], [3.673243, 0.170825, 14.895736], [0.309759, 7.945822, 16.776559], [3.674144, 7.947495, 13.257123], [7.042972, 0.171568, 14.894578], [3.677137, 7.945719, 16.774253]]}}, "notes_on_the_results": {"warnings": ["One barrier is too near zero for this method to settle the type of alignment."]}, "run_times": ["r²SCAN+rVV10 relaxation of a free sheet in VASP, on 8×8 k-points (3 atoms): 341 s on 16 vCPUs (Intel Xeon).", "r²SCAN and HSE06 bands of a free sheet in VASP, on 12×12 k-points (3 atoms): 122 s on 16 vCPUs (AMD EPYC).", "r²SCAN bands of a free sheet with spin–orbit coupling in VASP, on 24×24 k-points (3 atoms): 206 s on 16 vCPUs (Intel Xeon).", "r²SCAN+rVV10 relaxation of a free sheet in VASP, on 9×9 k-points (3 atoms): 325 s on 16 vCPUs (Intel Xeon).", "r²SCAN and HSE06 bands of a free sheet in VASP, on 18×18 k-points (3 atoms): 241 s on 16 vCPUs (Intel Xeon).", "r²SCAN bands of a free sheet with spin–orbit coupling in VASP, on 36×36 k-points (3 atoms): 333 s on 16 vCPUs (AMD EPYC).", "r²SCAN+rVV10 search for the stack's spacing in VASP, on 2×2 k-points (48 atoms): 1,091 s on 16 vCPUs (Intel Xeon).", "r²SCAN+rVV10 relaxation of the stack in VASP, on 2×2 k-points (48 atoms): 1,331 s on 16 vCPUs (AMD EPYC).", "r²SCAN+rVV10 energy and dipole of the stack in VASP, on 2×2 k-points (48 atoms): 694 s on 16 vCPUs (AMD EPYC).", "r²SCAN+rVV10 energy and dipole of the stack's lower sheet in VASP, on 2×2 k-points (21 atoms): 196 s on 16 vCPUs (AMD EPYC).", "r²SCAN+rVV10 energy and dipole of the stack's upper sheet in VASP, on 2×2 k-points (27 atoms): 496 s on 16 vCPUs (AMD EPYC)."]}